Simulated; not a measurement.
{"formula": "(N2H6)Br2·2H2O", "space_group": "P2_1/c", "property": "Bader charges", "method": {"name": "r²SCAN+rVV10, with Bader's analysis of the density", "program": "our DFT code", "known_error": "In our tests on over 100 crystals, our DFT code's and VASP's mean charges of an element differed by 0.01 e in the median, and by about 0.3 e at most, in perchlorates, where our DFT code's match a calculation with all the electrons."}, "notes": ["Sites are numbered by element in the order of the structure's list, and are given only where an element's atoms differ by 0.05 e or more.", "A Bader charge is not an oxidation state: in a salt it's usually smaller, and in an alloy it also counts how the atoms share the space.", "Our own script averages the atoms' charges, and gives any maximum of the density on a bond between two like atoms of a non-metal or metalloid to those atoms.", "The remaining notes are on the crystal's structure and ground state.", "In a crystal of molecules, the gap in r²SCAN+rVV10 was typically 35 to 45% narrower than by G₀W₀ in our tests."], "caution": "The crystal's structure or ground state is in some doubt; see the notes after the results.", "values": {"mean_charges_e": {"N": -0.84, "H": 0.56, "O": -1.24, "Br": -0.73}, "charges_of_unlike_sites_e": {"H1": 0.55, "H2": 0.55, "H3": 0.5, "H4": 0.61, "H5": 0.61}, "mean_basin_volumes_Å3": {"N": 12.5, "H": 2.2, "O": 17.9, "Br": 40.1}}, "structure": {"cell": {"a": 6.586, "b": 6.984, "c": 7.879, "beta": 115.57}, "sites": [["N", "4e", 0.0649, 0.0204, 0.4482], ["H", "4e", 0.0429, 0.5791, 0.184], ["H", "4e", 0.1395, 0.6062, 0.9291], ["H", "4e", 0.1868, 0.1224, 0.5248], ["H", "4e", 0.2616, 0.5889, 0.4852], ["H", "4e", 0.3734, 0.6945, 0.3726], ["O", "4e", 0.2297, 0.6803, 0.381], ["Br", "4e", 0.3362, 0.1292, 0.2121]], "relaxed_in": "r²SCAN+rVV10", "starting_structure": "a calculated one from the Materials Project"}, "ground_state": {"method": "r²SCAN+rVV10", "program": "our DFT code", "energy_above_hull_meV_per_atom": 87, "magnetic_order": "none"}, "notes_on_the_results": {"notes": ["The remaining notes are on the crystal's structure and ground state.", "Learned potentials relaxed some other structures of this formula and put them higher, and DFT didn't calculate them, so one may still be lower."]}, "run_times": {"this_property": ["Our DFT code, r²SCAN+rVV10 single point with Bader charges (32 atoms, 120 k-points): 11 s on 16 vCPUs (AMD EPYC)."]}}